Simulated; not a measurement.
{"formula": "MgIn2F8", "space_group": "C2/m", "property": "phonon spectrum", "method": {"name": "harmonic phonons by finite displacements in r²SCAN", "program": "The DFT code for the forces and phonopy 4.13 for the interpolation, with our own scripts for the force constants and sums", "known_error": "In our tests of r²SCAN on insulators without moments, the highest optical frequency at Γ, without any longitudinal shift, was typically 1.3% from the measured one (91 crystals) and the entropy at 298 K 1.2% (62), with nine in ten within about 6 and 4%, but one soft polar mode was 30% too low."}, "notes": ["The force constants are from frozen waves at 9 distinct wavevectors, on a superlattice that is at least 11 Å across.", "The LO–TO splitting is from Born charges and ε∞ found by perturbation theory with r²SCAN.", "The optical frequencies at Γ are without the shift of the longitudinal modes.", "The sums over the modes are given whether or not the crystal survives to each temperature, and leave out anharmonicity and thermal expansion.", "An instability between the calculated wavevectors could be missed, as could a weak one to a uniform strain.", "The Debye temperature is that of a Debye spectrum with the same mean frequency, and can lie far from the usual one, which rests on the sound waves.", "The dispersion's lines are in the reciprocal axes of the conventional cell, and run from Γ up to the wave that doubles the primitive cell. A point with * is interpolated, which is least sure for the lowest branches, and can make a real mode imaginary. At ζ = 0 the longitudinal modes have their shift for that direction.", "Wavevectors q are in the reciprocal axes of the conventional cell.", "The remaining notes are on the crystal's structure and ground state.", "The gap of a halide in r²SCAN is typically 25 to 35% too narrow, by our tests."], "values": {"has_imaginary_modes": false, "highest_frequency_cm-1": 691, "optical_frequencies_at_gamma_cm-1": [94, 100, 104, 115, 137, 163, 169, 206, 209, 232, 239, 244, 248, 261, 270, 292, 310, 312, 318, 339, 362, 401, 406, 406, 426, 430, 462, 487, 596, 621], "highest_longitudinal_frequency_at_gamma_cm-1": 691, "frequencies_at_zone_boundary_cm-1": {"q = (0, 0, 1/2)": [25, 78, 91, 96, 105, 106, 123, 134, 169, 178, 181, 181, 199, 226, 234, 269, 281, 283, 285, 296, 327, 336, 362, 379, 380, 414, 420, 435, 454, 477, 503, 603, 636], "q = (1/2, 1/2, 1/2)": [39, 88, 91, 105, 121, 130, 137, 163, 169, 173, 186, 208, 209, 211, 237, 248, 268, 272, 282, 315, 316, 353, 363, 379, 382, 406, 412, 443, 475, 478, 486, 606, 624], "q = (1, 0, 1/2)": [61, 68, 71, 100, 128, 147, 148, 164, 169, 171, 184, 206, 208, 232, 232, 250, 271, 286, 298, 310, 343, 344, 369, 373, 396, 397, 432, 434, 447, 466, 496, 596, 623], "q = (1/2, 1/2, 0)": [74, 83, 99, 111, 114, 125, 144, 149, 154, 178, 178, 199, 212, 230, 246, 247, 259, 283, 296, 299, 319, 342, 355, 369, 376, 400, 434, 453, 461, 479, 504, 593, 639], "q = (1, 0, 0)": [76, 89, 103, 106, 130, 137, 145, 155, 160, 163, 190, 194, 206, 216, 227, 264, 283, 283, 286, 318, 342, 352, 360, 365, 374, 380, 431, 441, 450, 490, 504, 599, 633]}, "dispersion_cm-1": {"(ζ, 0, 0)": {"ζ = 0": [0, 0, 0, 94, 100, 104, 115, 137, 169, 171, 206, 209, 239, 244, 246, 248, 270, 276, 292, 310, 312, 330, 359, 396, 401, 406, 410, 426, 430, 462, 518, 596, 662], "ζ = 1/2*": [56, 69, 96, 112, 121, 123, 130, 146, 155, 170, 171, 185, 218, 233, 240, 266, 280, 285, 294, 306, 331, 332, 367, 376, 388, 402, 413, 433, 443, 473, 515, 595, 650], "ζ = 1": [76, 89, 103, 106, 130, 137, 145, 155, 160, 163, 190, 194, 206, 216, 227, 264, 283, 283, 286, 318, 342, 352, 360, 365, 374, 380, 431, 441, 450, 490, 504, 599, 633]}, "(0, ζ, 0)": {"ζ = 0": [0, 0, 0, 94, 100, 106, 115, 137, 163, 206, 209, 232, 234, 243, 244, 248, 261, 270, 292, 310, 314, 318, 339, 362, 406, 406, 426, 430, 462, 487, 527, 596, 621], "ζ = 1/2*": [49, 71, 97, 103, 116, 138, 138, 149, 153, 177, 196, 214, 221, 228, 237, 246, 259, 278, 287, 320, 323, 330, 346, 362, 386, 392, 427, 454, 474, 478, 515, 597, 625], "ζ = 1": [76, 89, 103, 106, 130, 137, 145, 155, 160, 163, 190, 194, 206, 216, 227, 264, 283, 283, 286, 318, 342, 352, 360, 365, 374, 380, 431, 441, 450, 490, 504, 599, 633]}, "(0, 0, ζ)": {"ζ = 0": [0, 0, 0, 94, 100, 104, 115, 137, 169, 199, 206, 209, 233, 239, 244, 248, 262, 270, 292, 310, 312, 339, 347, 388, 401, 406, 426, 430, 462, 463, 489, 596, 646], "ζ = 1/4": [45, 61, 67, 68, 103, 111, 115, 133, 169, 191, 192, 198, 211, 230, 239, 260, 276, 283, 288, 301, 316, 338, 357, 383, 389, 410, 425, 441, 444, 475, 496, 599, 641], "ζ = 1/2": [25, 78, 91, 96, 105, 106, 123, 134, 169, 178, 181, 181, 199, 226, 234, 269, 281, 283, 285, 296, 327, 336, 362, 379, 380, 414, 420, 435, 454, 477, 503, 603, 636]}}, "density_of_states": {"bin_width_cm-1": 40, "percent_of_modes": [0, 5, 10, 10, 10, 9, 10, 8, 7, 9, 6, 7, 4, 0, 2, 4, 1, 0]}, "mean_frequency_cm-1": 284, "mean_frequency_by_element_cm-1": {"Mg": 345, "In": 179, "F": 303}, "debye_temperature_of_the_mean_frequency_K": 545, "widest_gap_cm-1": 65, "branch_groups": [{"branches": 31, "range_cm-1": [0, 528], "kinetic_energy_percent": {"F": 72, "In": 19}}, {"branches": 1, "range_cm-1": [593, 607], "kinetic_energy_percent": {"F": 93}}, {"branches": 1, "range_cm-1": [621, 691], "kinetic_energy_percent": {"F": 75, "Mg": 22}}], "zero_point_energy_meV_per_atom": 52.8, "vibrational_free_energy_meV_per_atom": {"50 K": 53, "100 K": 51, "200 K": 39, "298 K": 19, "600 K": -81, "1000 K": -272}, "vibrational_entropy_J_per_K_mol_atoms": {"50 K": 1.7, "100 K": 6.2, "200 K": 15.7, "298 K": 23.4, "600 K": 39.2, "1000 K": 51.6}, "isochoric_heat_capacity_J_per_K_mol_atoms": {"50 K": 3.7, "100 K": 9.8, "200 K": 17.5, "298 K": 20.9, "600 K": 23.8, "1000 K": 24.5}, "isochoric_specific_heat_at_298_K_J_per_g_K": 0.566, "mean_on_site_force_constant_N_per_m": {"Mg": 193, "In": 313, "F": 127}, "rms_displacement_along_one_axis_at_298_K_Å": {"Mg": 0.083, "In": 0.08, "F": 0.111}, "rms_displacement_along_one_axis_at_0_K_Å": {"Mg": 0.05, "In": 0.035, "F": 0.063}, "rms_displacement_by_axis_at_298_K_Å": {"Mg": {"a": 0.077, "b": 0.088, "c": 0.081}, "In": {"a": 0.066, "b": 0.069, "c": 0.097}, "F": {"a": 0.102, "b": 0.119, "c": 0.113}}}, "structure": {"cell": {"a": 8.786, "b": 6.647, "c": 4.844, "beta": 106.1}, "sites": [["Mg", "2a", 0, 0, 0], ["In", "4i", 0.3212, 0, 0.5779], ["F", "4i", 0.1472, 0, 0.7768], ["F", "4i", 0.4294, 0, 0.2357], ["F", "8j", 0.1439, 0.1943, 0.2746]], "relaxed_in": "r²SCAN", "starting_structure": "a calculated one from the Alexandria database"}, "ground_state": {"method": "r²SCAN", "program": "dft", "energy_above_hull_meV_per_atom": 22, "magnetic_order": "none"}, "notes_on_the_results": {"notes": ["The zone's boundary is listed only where a wave doubles the cell. The softest mode there has 99% of its kinetic energy on F. F moves furthest."]}, "run_times": {"this_property": ["r²SCAN single point, 92 runs: from 8 s (11 atoms, 64 k-points) to 30 s (22 atoms, 32 k-points) on 4 vCPUs (AMD EPYC), summing to 28 min.", "r²SCAN single point, 37 runs (44 atoms, 16 k-points): 13 to 21 s each on 16 vCPUs (AMD EPYC), summing to 9.7 min.", "r²SCAN DFPT permittivity and Born charges with their ground state (11 atoms, 64 k-points, further k-points of its own for the field's response): 18 s on 16 vCPUs (AMD EPYC).", "phonopy, phonon spectrum and thermal properties from given force constants (11 atoms): 9 s on 4 vCPUs (Intel Xeon).", "phonopy, phonon density of states from given force constants (11 atoms): 4 s on 4 vCPUs (Intel Xeon).", "phonopy, phonon dispersion from given force constants (11 atoms): 2 s on 4 vCPUs (Intel Xeon).", "Together these used 4.5 vCPU-hours."]}}